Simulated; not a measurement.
{"formula": "La2Pd2O5", "space_group": "P4_2/m", "property": "point defect", "of": {"defect": "C on O's site", "site": ["O", "8k", 0.2018, 0.5944, 0.2423]}, "method": {"name": "r²SCAN supercell at one k-point, searched from several starting structures in PBEsol, corrected for its size, and set against HSE06's band edges", "program": "VASP 6.6.1, with our DFT code for the band edges and the permittivity, and pydefect 0.10.1 for the correction", "known_error": "Twenty-four acceptors' levels were 0.26 eV from measured ones on average, and mostly too deep; formation energies were 0.5 eV off for Schottky and Frenkel pairs, nearly all in halides, and a like calculation of neutral oxygen vacancies was 0.8 eV off."}, "notes": ["O₂ is taken as no richer than at 1000 K and 1 bar, and all else is at 0 K.", "The remaining notes are on the crystal's structure and ground state.", "In our tests on compounds of Rh, Ir, Pd, Pt or Au with oxygen or a halogen, the gap in r²SCAN was typically 30 to 50% narrower than HSE06's, which may itself be too wide."], "caution": "Some of these results are doubtful; see the notes after them.", "values": {"host_band_gap_eV": 2.87, "stable_charges": [2, 0, -1], "transition_levels": [{"charges": "+2/0", "above_valence_band_eV": 1.06, "below_conduction_band_eV": 1.81}, {"charges": "0/-1", "above_valence_band_eV": 2.02, "below_conduction_band_eV": 0.85}], "formation_energy_with_fermi_level_at_valence_band_top_eV": {"+2": 4.98, "+1": 6.17, "0": 7.1, "-1": 9.12, "-2": 12.89}, "formation_energy_with_fermi_level_in_mid_gap_eV": 7.1, "growth_for_these_energies": {"favours_the_defect": "most", "chemical_potentials_from_elements_at_0_K_eV": {"C": -2.78, "O": -1.6}, "in_equilibrium_with": ["elemental Pd", "solid La₂O₃ from the Materials Project", "solid La₂O₂(CO₃) from the Materials Project"]}, "unpaired_electrons": {"+2": 0, "0": 0, "-1": 1}, "capture_of_a_carrier": {"charge_before": 2, "captures": "electron", "zero_phonon_line_eV": 1.68, "relaxation_energy_eV": 0.35, "mean_phonon_energy_meV": 44, "huang_rhys_factor": 8.0, "classical_barrier_to_nonradiative_capture_eV": 1.26, "emission_peak_if_radiative_eV": 1.33, "emission_width_at_300_K_eV": 0.35}}, "structure": {"cell": {"a": 6.711, "c": 5.625}, "sites": [["La", "4j", 0.1078, 0.2632, 0], ["Pd", "4j", 0.4052, 0.6898, 0], ["O", "2e", 0, 0, 0.25], ["O", "8k", 0.2018, 0.5944, 0.2423]], "relaxed_in": "r²SCAN", "starting_structure": "a measured one from the Crystallography Open Database"}, "ground_state": {"method": "r²SCAN", "program": "our DFT code", "energy_above_hull_meV_per_atom": 0, "magnetic_order": "none"}, "notes_on_the_results": {"notes": ["Charges from +2 to −2 were calculated, in a supercell of 72 atoms whose images lie 11.0 Å apart. There, at one mean-value k-point, away from Γ, VASP relaxed 19 defect structures with PBEsol, and then, with r²SCAN, the best at each charge that the defect held. A relaxation stops, often at its first step in the second functional, once it is predicted to gain under 4 meV more in the first or 8 meV in the second, and that gain is counted. One that runs out of steps may have up to 50 meV left. The size correction (after Kumagai and Oba) uses a static permittivity of 17.4 to 18.0 by axis. Of two sites it is on the one that is lowest at a charge of −2, by 3.66 eV in PBEsol. Its other charges were started only there, and on another site its levels may differ.", "Aligned by the mean electrostatic potential, HSE06's valence-band top lies 0.78 eV below r²SCAN's, and its conduction-band bottom 0.64 eV above r²SCAN's, whose gap is 1.45 eV with the supercell's settings. Unless it is said below, a deep level stays put while those edges move, so its depth changes by that edge's shift.", "The level (+2/0) takes more than one electron at once (negative U), and there the charge +1 lies 0.13 eV higher.", "At a charge of −1, with one unpaired electron and 47% of the atoms' spin on one Pd, it has 1 O at 1.26 Å, 2 Pd at 1.94 Å and 1 La at 2.75 Å, where O had 2 Pd at 2.03 to 2.06 Å and 3 La at 2.50 to 2.68 Å (of which 2 La are now 2.80 to 3.03 Å away), and one O atom has moved 3.3 Å off its site. At a charge of 0, it has 1 O at 1.26 Å, 2 Pd at 1.94 Å and 1 La at 2.75 Å, where O had 2 Pd at 2.03 to 2.06 Å and 3 La at 2.50 to 2.68 Å (of which 2 La are now 2.84 to 3.15 Å away), and lies 0.3 Å off the site, and one O atom has moved 3.2 Å off its site. At a charge of +2, it has 1 O at 1.28 Å and 2 Pd at 1.87 to 1.94 Å, where O had 2 Pd at 2.03 to 2.06 Å and 3 La at 2.50 to 2.68 Å (of which 3 La are now 2.83 to 3.29 Å away), and lies 0.5 Å off the site, and one O atom has moved 1.6 Å towards the defect's site.", "At a charge of +2 the defect can capture an electron from the conduction-band bottom, which frees 1.68 eV. The atoms then move, by 1.9 amu^½ Å in mass-weighted distance, and give 0.35 eV to phonons, so the emission peaks at 1.33 eV. Of that relaxation, 0.11 eV is the correction for the cell's size, mostly for the ions' polarisation beyond it. The motion and its forces are only those within the cell. By the forces that set off that motion, the phonons' mean energy is 44 meV, and so the Huang–Rhys factor is 8.0. That makes the band 0.29 eV wide at half its height in the cold, and 0.35 eV at 300 K. The two states' parabolas cross 1.3 eV up, which is the classical barrier to capture without light. Any error in HSE06's gap passes into these energies. This capture is at the level (+2/+1), 1.20 eV above the valence-band top and 1.68 eV below the conduction-band bottom. That isn't among the levels above, since the state at a charge of +1 misses being stable by 0.13 eV where it comes nearest. In that state, with one unpaired electron and 59% of the atoms' spin on one Pd, it has 1 O at 1.28 Å and 2 Pd at 1.88 to 1.93 Å, where O had 2 Pd at 2.03 to 2.06 Å and 3 La at 2.50 to 2.68 Å (of which 3 La are now 2.81 to 3.31 Å away), and lies 0.5 Å off the site, and one O atom has moved 1.6 Å towards the defect's site. Stiff modes rule the phonons' mean energy, so the Huang–Rhys factor is a lower bound. In our tests in GaN, this method's emission peaks were 0.15 to 0.9 eV too low.", "At a charge of −2, where it isn't stable, the last carriers may be the band's own, which only so small a cell holds near the defect. Only the nearest neighbours are listed, so longer bonds may be left out. In such a compound of Pd, HSE06's gap may be too wide as well as too narrow, and the levels' depths err with it. The edges' error also passes into the formation energies of charged states, and of those with a shallow or localised carrier."]}, "run_times": {"this_property": ["Our DFT code, r²SCAN single point (18 atoms, 36 k-points): 9 s on 4 vCPUs (AMD EPYC).", "Our DFT code, HSE06 single point with band energies (18 atoms, 54 k-points, bands at 2 k-points): 1.9 min on 16 vCPUs (AMD EPYC).", "Our DFT code, r²SCAN single point with band energies (18 atoms, 90 k-points, bands at 4 k-points): 11 s on 4 vCPUs (AMD EPYC).", "Our DFT code, r²SCAN DFPT Γ-point phonons, permittivity and Born charges with their ground state (18 atoms, 54 k-points, further k-points of its own for the field's response): 55 s on 16 vCPUs (AMD EPYC).", "pydefect, finite-size charge corrections, 21 runs: 1 to 4 s each on 4 vCPUs, summing to 50 s.", "Its runs, timed or not, include those on the perfect crystal, and any on an element, but not those behind its hull of competing phases."]}}